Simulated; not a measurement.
{"formula": "La2Mg4RuIr", "space_group": "Amm2", "property": "electric field gradients and quadrupole couplings", "method": {"name": "r²SCAN", "program": "dft", "known_error": "These runs use's own PAW data, which differ from the ground state's."}, "notes": ["The gradients are for atoms at rest. Vzz is the tensor's principal value of largest size. A coupling is the size of eQVzz/h, for the isotope's tabulated quadrupole moment Q (Stone, IAEA, INDC(NDS)-0833, 2021). A site's number counts its element's sites in the structure's order.", "Spin–orbit coupling is left out, which can move the gradients at and beside Ir. In our tests it moved some heavy elements' by next to nothing, and Bi's in Bi₂Se₃ by over half."], "caution": "Some of these results are doubtful; see the notes after them.", "values": {"sites": {"La1": {"Vzz_1e21_V_per_m2": 13.0, "asymmetry": 0.69, "isotope": "139La", "quadrupole_coupling_size_MHz": 65.0, "highest_NQR_line_MHz": 13.2}, "La2": {"Vzz_1e21_V_per_m2": 5.61, "asymmetry": 0.05, "isotope": "139La", "quadrupole_coupling_size_MHz": 27.9, "highest_NQR_line_MHz": 5.98}, "Mg1": {"Vzz_1e21_V_per_m2": 1.31, "asymmetry": 0.48, "isotope": "25Mg", "quadrupole_coupling_size_MHz": 6.3, "highest_NQR_line_MHz": 1.81}, "Mg2": {"Vzz_1e21_V_per_m2": 0.89, "asymmetry": 0.24, "isotope": "25Mg", "quadrupole_coupling_size_MHz": 4.26, "highest_NQR_line_MHz": 1.26}, "Ru": {"Vzz_1e21_V_per_m2": 12.2, "asymmetry": 0.33, "isotope": "101Ru", "quadrupole_coupling_size_MHz": 136, "highest_NQR_line_MHz": 40.0}, "Ir": {"Vzz_1e21_V_per_m2": 29.5, "asymmetry": 0.36, "Vzz_axis": "along c (towards a neighbouring La)", "isotope": "191Ir", "quadrupole_coupling_size_MHz": 581, "highest_NQR_line_MHz": 297}}}, "structure": {"cell": {"a": 8.131, "b": 4.445, "c": 10.23}, "sites": [["La", "2a", 0, 0, 0], ["La", "2b", 0.5, 0, 0.1014], ["Mg", "4c", 0.1968, 0, 0.7064], ["Mg", "4c", 0.3061, 0, 0.3834], ["Ru", "2a", 0, 0, 0.2348], ["Ir", "2b", 0.5, 0, 0.8302]], "relaxed_in": "r²SCAN", "starting_structure": "a calculated one from the Open Quantum Materials Database"}, "ground_state": {"method": "r²SCAN", "program": "dft", "energy_above_hull_meV_per_atom": 23, "magnetic_order": "none"}, "notes_on_the_results": {"notes": ["By Löwdin's projections in the DFT code, Ir's d orbitals hold 8.51 electrons, and dxy + dx²−y² − (dxz + dyz)/2 − dz² is +0.14, with z along the axis of Vzz. These counts move charge from anions to cations, so they compare only between sites with like neighbours, and to about 0.03 electron. A positive imbalance makes Vzz more positive, but uneven p orbitals, which aren't counted, often outweigh it.", "The gradient at Ir is less sure than the known error says.", "At La1, La2, Mg1, Mg2 and Ru, a coarser mesh of k-points may change the gradient by up to a quarter, or by 0.04 × 10²¹ V/m² where it is small.", "The remaining notes are on the crystal's structure and ground state.", "The crystal's relaxation moved far from the starting structure."]}, "run_times": {"this_property": ["r²SCAN single point with electric field gradients (8 atoms, 2,160 k-points): 4.4 min on 4 vCPUs (Intel Xeon).", "r²SCAN single point with electric field gradients on a coarser k-mesh as a check (8 atoms, 1,024 k-points): 2.3 min on 4 vCPUs (Intel Xeon).", "r²SCAN single point (8 atoms, 480 k-points): 28 s on 4 vCPUs (AMD EPYC).", "Together these used 29 vCPU-minutes."]}}